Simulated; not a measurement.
{"formula": "MgGaF5", "space_group": "C222_1", "property": "point defect", "of": {"defect": "Sn on Ga's site"}, "method": {"name": "HSE06 supercell at one k-point, with the atoms held where r²SCAN left them after a search in PBEsol, and corrected for its size", "program": "VASP 6.6.1, with our DFT code for the band gap and the permittivities, and pydefect 0.10.1 for the correction"}, "notes": ["Charges from +1 to −1 were calculated, in a supercell of 84 atoms whose images lie 10.0 Å apart. There, at one mean-value k-point, away from Γ, VASP relaxed eleven defect structures with PBEsol, and then, with r²SCAN, the best at each charge that the defect held. A relaxation stops, often at its first step in the second functional, once it is predicted to gain under 4 meV more in the first or 8 meV in the second, and that gain is counted. One that runs out of steps may have up to 50 meV left. The size correction (after Kumagai and Oba) uses a static permittivity of 5.5 to 6.5 by axis.", "Only the nearest neighbours are listed, so longer bonds may be left out.", "The remaining notes are on the crystal's structure and ground state.", "The gap of a halide in r²SCAN is typically 25 to 35% too narrow, by our tests."], "caution": "Some of these results are doubtful; see the notes after them.", "values": {"host_band_gap_eV": 8.34, "stable_charges": [1, 0, -1], "transition_levels": [{"charges": "+1/0", "above_valence_band_eV": 6.16, "below_conduction_band_eV": 2.18}, {"charges": "0/-1", "above_valence_band_eV": 6.32, "below_conduction_band_eV": 2.01}]}, "structure": {"cell": {"a": 4.744, "b": 14.141, "c": 4.575}, "sites": [["Mg", "4b", 0, 0.1887, 0.25], ["Ga", "4b", 0, 0.4083, 0.25], ["F", "4a", 0.6626, 0, 0], ["F", "8c", 0.1716, 0.3026, 0.0338], ["F", "8c", 0.1953, 0.1018, 0.9973]], "relaxed_in": "r²SCAN", "starting_structure": "a calculated one, made by putting other elements into a structure from the Materials Project or the Crystallography Open Database and relaxing it with the learned potential PET-OMat"}, "ground_state": {"method": "r²SCAN", "program": "our DFT code", "energy_above_hull_meV_per_atom": 17, "magnetic_order": "none"}, "notes_on_the_results": {"notes": ["VASP then ran HSE06 on three of the defect's structures and on the perfect cell, with the atoms held. Those are the states that were stable in r²SCAN or might become so, and the hybrid hasn't tested any other charge. The valence-band top is the perfect cell's highest level, moved by r²SCAN's step from its k-point to the true top, and the gap of 8.3 eV is HSE06's by our DFT code.", "As the Fermi level rises through the gap, the defect's charge goes from +1 to 0, then −1. (+1/0) lies 6.16 eV above the valence-band top and 2.18 eV below the conduction-band bottom. (0/−1) lies 6.32 eV above the valence-band top and 2.01 eV below the conduction-band bottom.", "Counting from the valence-band top, the study from r²SCAN's energies, in the same gap, has (+1/0) at 6.13 eV; (0/−1) at 6.34 eV.", "At a charge of +1, it has 6 F at 1.96 to 2.03 Å, where Ga had 6 F at 1.84 to 1.97 Å. At a charge of 0, with one unpaired electron and 53% of the atoms' spin on one Sn, it has 6 F at 2.06 to 2.21 Å, where Ga had 6 F at 1.84 to 1.97 Å. At a charge of −1, it has 6 F at 2.19 to 2.42 Å, where Ga had 6 F at 1.84 to 1.97 Å, and lies 0.3 Å off the site, and one F atom has moved 0.8 Å away from the defect's site.", "The charge 0 is stable by only 0.08 eV, which is within this method's error, so it may not be stable at all. HSE06 often makes so wide a gap too narrow, by a few tenths of an eV or, in the widest, by over 2 eV, so levels may lie further from one edge or both than is given, and one just inside the true gap may be missed."], "on_the_method": {"known_error": "Twenty donors' levels were 0.13 eV from measured ones on average, but the eight deeper than 0.1 eV were 0.3 off and the worst 1.2."}}, "run_times": {"this_property": ["Our DFT code, r²SCAN single point (14 atoms, 75 k-points): 11 s on 4 vCPUs (Intel Xeon).", "Our DFT code, HSE06 single point (14 atoms, 36 k-points): 16 s on 16 vCPUs (AMD EPYC).", "Our DFT code, r²SCAN single point with band energies (14 atoms, 144 k-points, bands at 4 k-points): 12 s on 4 vCPUs (AMD EPYC).", "Our DFT code, r²SCAN DFPT Γ-point phonons, permittivity and Born charges with their ground state (14 atoms, 75 k-points, further k-points of its own for the field's response): 27 s on 16 vCPUs (AMD EPYC).", "pydefect, finite-size charge corrections, 12 runs: 2 to 3 s each on 4 vCPUs (AMD EPYC), summing to 29 s.", "Its runs, timed or not, include those on the perfect crystal, and the semilocal search for the defect's structures."]}}